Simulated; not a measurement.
{"formula": "Ti2AsSe2", "space_group": "R-3m", "property": "optical response and colour of a metal", "method": {"name": "r²SCAN+rVV10", "program": "dft", "known_error": "In our tests on 21 metals, its reflectance near 633 nm missed the measured one by 4 percentage points in the median, but by 19 to 28 in copper, TiN and AuAl₂, and in an earlier test by 38 in VN."}, "notes": ["The spectrum is that of independent particles, without local fields or spin–orbit coupling. The free electrons' damping isn't calculated, but taken as 0.1 eV. The transitions between bands are smeared by 0.1 eV, and their lifetimes, which would smooth peaks and dips, are left out.", "A reflectance is a flat surface's at normal incidence, and the colour is that of its mirror reflection in daylight. They and ε are means over polarisations. The film is free-standing and has that mean ε, and the sunlight is AM1.5G. The sphere is far smaller than the wavelength, and a value for a range is a mean over photon energy. The dip is the lowest clear local minimum from 390 to 750 nm, and its place is only rough.", "Local fields would change ε most for light polarised perpendicular to its layers.", "The lowest plasmon is taken as the first energy at which ε₁ rises through zero with an ε₂ under 2, or under 5 if that zero is sharp. The strongest peak of energy loss can lie far higher. Over 8 eV ε₁ often grazes zero, so the plasmon can be many eV wide, and another zero could have counted. Its energy hasn't been tested against measurement."], "structure": {"cell": {"a": 3.579, "c": 27.158}, "sites": [["Ti", "6c", 0, 0, 0.3893], ["As", "3a", 0, 0, 0], ["Se", "6c", 0, 0, 0.222]], "relaxed_in": "r²SCAN+rVV10", "starting_structure": "a calculated one from the Alexandria database"}, "values": {"unscreened_plasma_energy_of_free_electrons_eV": 3.08, "least_unscreened_plasma_energy_over_polarisations_eV": 1.52, "polarisation_of_plasmon_and_onset": "across c", "lowest_plasmon_eV": 8.04, "interband_onset_eV": null, "reflectance_percent": {"450 nm": 41, "550 nm": 37, "633 nm": 36, "650 nm": 37}, "permittivity_at_633_nm": {"ε1": 6.0, "ε2": 9.3}, "dip_in_reflectance": {"wavelength_nm": 600, "reflectance_percent": 35}, "interband_ε2": {"0.5 eV": 27, "0.75 eV": 26, "1 eV": 20, "1.25 eV": 12, "1.5 eV": 12, "2 eV": 9.1, "3 eV": 15, "5 eV": 6.2}, "colour_CIELAB": {"L*": 67, "a*": 1, "b*": -5, "C*": 5}, "sunlight_absorbed_by_an_opaque_piece_percent": 56, "daylight_through_a_10_nm_film_percent": 39, "width_of_hyperbolic_range_eV": 0.0, "absorption_of_a_small_sphere_in_water_um2_per_um3": {"400 to 700 nm": 12, "700 to 1350 nm": 7.9}, "mean_interband_ε2_from_800_to_2500_nm": 19}, "ground_state": {"method": "r²SCAN+rVV10", "program": "dft", "energy_above_hull_meV_per_atom": 29, "magnetic_order": "none"}, "notes_on_the_results": {"notes": ["The free electrons' plasma energy is 3.08 eV (3.6 across c and 1.5 along c). The plasmon is given for light polarised across c, where the crystal conducts best. That polarisation's ε₁ first rises through zero at 1.23 eV, but with an ε₂ of 15 that is too damped to count as a plasmon. The lowest zero that is sharp, or has little loss, is the plasmon at 8.04 eV. By axis, the lowest plasmons are: none under 8 eV (a zero at 1.23 eV is too damped) across c and 6.79 eV (a zero at 0.32 eV is too damped) along c.", "Up to 8 eV, the mean ε₂ of the transitions between bands has local peaks of 27 at 0.6 eV and 15 at 3.6 eV. For light polarised across c, the ε₂ of the transitions between bands is already over 1 at 0.3 eV, the lowest energy that is looked at, so no onset is given. A clear window, in which it stays under 1 just above the plasmon, is looked for only where the plasmon lies under 5 eV.", "The absorption of a small sphere of it in water has no strong, clear peak between 0.5 and 5 eV, but rises to 77 μm² per μm³ by 5 eV. The sphere's plasmon needs ε₁ near −3.5 and a small ε₂.", "From 0.33 eV to 1.22 eV, ε₁ is negative for one polarisation and positive for another, and that is the widest of several such stretches. But to count as hyperbolic it has to be larger in size than ε₂ in both, and no such range is 0.05 eV wide. Within that stretch it comes nearest at 0.38 eV, where ε is −44 + 57i across c and 9.0 + 11i along c."]}, "run_times": {"this_property": ["r²SCAN+rVV10 single point with independent-particle optics (5 atoms, 722 k-points, 361-point k-mesh for the optics, 76 bands, k·p interpolation between the k-points): 39 s on 4 vCPUs (AMD EPYC)."]}}